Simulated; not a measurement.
{"formula": "LaFeNi4", "space_group": "P-6m2", "property": "orbital make-up of the electronic states", "method": {"name": "r²SCAN, with Löwdin's projections of the states", "program": "our DFT code", "known_error": "In our tests on 61 crystals, our DFT code and VASP agreed within 0.05 eV on a centre and 1 point on a share nine times in ten, but another choice of orbitals often changes a share by 10 to 60% of itself, and typically moves a centre by 0.1 eV, or by 0.3 for an early metal's d and 0.7 for a metal's p."}, "notes": ["Our DFT code projects the states on free atoms' orbitals, made orthogonal by Löwdin's method, and our own script averages over energy, so counts and shares are approximate.", "A shell's centre is the mean energy of the middle 80% of its filled states, over all its element's atoms, and its marks are the means around their 10% and 90% points. Its count includes its share of the bonds, so a formally empty shell has one too.", "Energies are from the Fermi level, and states are counted down to −12 eV, or −17 for La 5d. A shell may have gaps between its marks, so its centre is a mean and needn't be a level. Weight in a distant band can pull a mark far out, and the centre too.", "Densities of states are of both spins, and are converged to about 5%, except beside narrow peaks and in dips. Those at the Fermi level are averaged over about 0.1 eV, so beside a steep edge they take in its tail.", "The rest of the states lies in shells that aren't named, such as most elements' outer s, or in no orbital, as between the atoms. Most metals' empty p shells aren't projected on, so their neighbours' counts and shares take in part of that weight.", "The d shell of La is wide enough to take in part of the neighbours' states, so its weight in the filled states and at the Fermi level can be too high.", "The f shell of La is empty in the free atom, so its count is mixed in from other states, and its weight in the filled states and at the Fermi level depends much on the projection.", "The remaining notes are on the crystal's structure and ground state.", "r²SCAN puts the magnetic metals Cr, Fe and Co too low in energy beside many of their compounds, so one that has been made can seem unstable, most of all where that element is among its competing phases.", "r²SCAN can give a metal moments that are too large, or that the real one lacks, and can choose the wrong order."], "structure": {"cell": {"a": 5.046, "c": 3.911}, "sites": [["La", "1a", 0, 0, 0], ["Fe", "1c", "1/3", "2/3", 0], ["Ni", "1e", "2/3", "1/3", 0], ["Ni", "3k", 0.5015, 0.4985, 0.5]], "relaxed_in": "r²SCAN", "starting_structure": "a calculated one from the Materials Project"}, "values": {"filled_shells": {"La 5d": {"electrons_per_atom": 2.6, "centre_eV": -2.97, "lower_mark_eV": -5.3, "upper_mark_eV": -0.9}, "La 4f": {"electrons_per_atom": 0.3, "centre_eV": -1.95, "lower_mark_eV": -3.9, "upper_mark_eV": -0.4}, "Fe 3d": {"electrons_per_atom": 6.6, "centre_eV": -3.36, "lower_mark_eV": -4.7, "upper_mark_eV": -1.1}, "Ni 3d": {"electrons_per_atom": 8.8, "centre_eV": -2.01, "lower_mark_eV": -3.5, "upper_mark_eV": -0.7}}, "states_at_the_fermi_level_per_eV_per_atom": 0.66, "mean_states_per_eV_per_atom_in_ranges_from_the_fermi_level": {"−1.5 to 0 eV": 1.57, "−0.3 to 0 eV": 0.73, "0 to 0.3 eV": 0.67, "0 to 1.5 eV": 0.81}, "shares_at_the_fermi_level_percent": {"Ni 3d": 55, "Fe 3d": 15, "La 5d": 9, "La 4f": 2, "the rest": 20}, "states_at_the_fermi_level_per_eV_per_atom_of_its_element": {"La 5d": 0.34, "La 4f": 0.073, "Fe 3d": 0.6, "Ni 3d": 0.54}}, "ground_state": {"method": "r²SCAN", "program": "our DFT code", "energy_above_hull_meV_per_atom": 46, "magnetic_order": "ferromagnetic"}, "notes_on_the_results": {"notes": ["Within 1.5 eV of the Fermi level the density of states, per eV and atom and averaged over about 0.1 eV, is highest (2.61) at −1.40 eV. Within 1.5 eV of the Fermi level it is lowest (0.55) at the upper end of that range."]}, "run_times": {"this_property": ["Our DFT code, r²SCAN single point with density of states (6 atoms, 576 k-points, 3,825-point k-mesh for the density of states, spin-polarised): 42 s on 16 vCPUs (AMD EPYC)."]}}